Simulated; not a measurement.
{"formula": "C6H9Cl3O", "space_group": "P2_1/c", "property": "refractive index and optical absorption", "method": {"name": "r²SCAN+rVV10 by independent particles, moved to HSE06's gap, without excitons, local fields, phonons or spin–orbit coupling", "program": "dft", "known_error": "In our tests on three crystals of molecules or rare-gas atoms the refractive index was 6 to 9% too high, partly because their relaxed cells are denser than the measured ones."}, "notes": ["The onsets rest on HSE06's gap, which is too narrow in such crystals, and leave out excitons, which lower a real edge and so take back much of that error, or reverse it. In our two tests, that gap lay 0.3 and 0.4 eV above the measured edge of absorption.", "Coordinates of k are in the reciprocal axes of the conventional cell.", "The remaining notes are on the crystal's structure and ground state.", "In a crystal of molecules, the gap in r²SCAN+rVV10 was typically 35 to 45% narrower than by G₀W₀ in our tests."], "caution": "Some of these results are doubtful; see the notes after them.", "values": {"refractive_index_at_long_wavelengths": 1.62, "electronic_permittivity": 2.62, "refractive_index_at_589_nm": 1.63, "refractive_index_at_589_nm_by_polarisation": {"nearly perpendicular to the bc plane": 1.6, "along b": 1.65, "at 4° from c": 1.66}, "birefringence_at_long_wavelengths": 0.058, "birefringence_at_589_nm": 0.062, "abbe_number": 58, "onset_of_direct_absorption_at_1_per_μm_eV": 5.33, "onset_above_band_gap_eV": 0.01, "onset_of_direct_absorption_at_10_per_μm_eV": 7.25, "direct_absorption_at_589_nm_per_μm": 0, "efficiency_of_an_ideal_solar_cell_0.5_μm_thick_by_direct_absorption_percent": 0.0}, "structure": {"cell": {"a": 9.745, "b": 9.215, "c": 12.07, "beta": 127.33}, "sites": [["C", "4e", 0.1279, 0.1722, 0.3944], ["C", "4e", 0.1931, 0.1866, 0.9749], ["C", "4e", 0.2077, 0.1527, 0.3198], ["C", "4e", 0.2315, 0.679, 0.0565], ["C", "4e", 0.2819, 0.1982, 0.8276], ["C", "4e", 0.3383, 0.1387, 0.9685], ["H", "4e", 0.0846, 0.1101, 0.9178], ["H", "4e", 0.1151, 0.1065, 0.2161], ["H", "4e", 0.1106, 0.629, 0.0224], ["H", "4e", 0.1818, 0.1282, 0.7434], ["H", "4e", 0.2274, 0.1992, 0.0788], ["H", "4e", 0.3124, 0.0733, 0.3812], ["H", "4e", 0.358, 0.0217, 0.9778], ["H", "4e", 0.3882, 0.2035, 0.8206], ["H", "4e", 0.4595, 0.1898, 0.0529], ["O", "4e", 0.0277, 0.0892, 0.3899], ["Cl", "4e", 0.2239, 0.723, 0.9105], ["Cl", "4e", 0.2586, 0.6609, 0.6504], ["Cl", "4e", 0.3997, 0.5542, 0.1662]], "relaxed_in": "r²SCAN+rVV10", "starting_structure": "a measured one from the Crystallography Open Database"}, "ground_state": {"method": "r²SCAN+rVV10", "program": "dft", "energy_above_hull_meV_per_atom": 181, "magnetic_order": "none"}, "notes_on_the_results": {"notes": ["Every transition is moved up by 1.38 eV, which makes the least direct gap 5.33 eV, as in HSE06. That is also its band gap, to within 0.02 eV.", "The transition across r²SCAN+rVV10's least direct gap, at a point near k = (0, 0.44, 0), is weak: its Kane energy 2|p|²/m is 0.03 eV, as a mean over polarisations. Several states lie at each end, and the Kane energy is summed over those at one end. The first transition at that point whose mean Kane energy is 1 eV or more lies 2.25 eV higher.", "Some polarisation reaches 1 per μm at 5.33 eV, but from 5.84 to 6.35 eV none does, and only at 7.06 eV do they all. The first polarisation lies at 18° from c and the last perpendicular to the bc plane, 73° apart. In between, the strongest absorption falls back to 0.00 per μm, at 6.13 eV.", "Up to 12 eV, the mean ε₂, smoothed by 0.1 eV, has peaks of 1.9 at 8.4 eV, 2.4 at 10.5 eV and 4.3 at 11.7 eV.", "A weaker band lies below the main absorption, and the onset at 1 per μm may be either's.", "The remaining notes are on the crystal's structure and ground state.", "The crystal's relaxation moved far from the starting structure.", "Its volume ends 8% smaller than in the measured structure from which it began. The calculation leaves out thermal and zero-point expansion."]}, "run_times": {"this_property": ["HSE06 single point with band energies (76 atoms, 6 k-points, bands at 8 k-points): 22 s on 32 vCPUs (AMD EPYC).", "r²SCAN+rVV10 single point with independent-particle optics (76 atoms, 3×3×3 k-mesh, 318 bands, k·p interpolation between the k-points): 59 s on 16 vCPUs (Intel Xeon).", "r²SCAN+rVV10 single point with independent-particle optics (76 atoms, 3×3×3 k-mesh, 1 k-point for the optics, 120 empty bands): 51 s on 16 vCPUs (Intel Xeon).", "Together these used 41 vCPU-minutes."]}}